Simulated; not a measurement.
{"formula": "Ti4Mn3Cu", "space_group": "Pmmm", "property": "magnetic moments under pressure", "method": {"name": "r²SCAN, from cells of slightly less and more volume with the shape and atoms relaxed, at 0 K", "program": "dft", "known_error": "In our tests of r²SCAN on three strongly magnetic metals, the net moment's fall with pressure was within 12% of the measured one in two of them, but three times too small in YFe₂, and in 29 crystals whose d ln m/d ln V was 1 or more, another meta-GGA found no magnetic order in half, and typically differed by a factor of two in the rest."}, "notes": ["The remaining notes are on the crystal's structure and ground state.", "r²SCAN can give a metal moments that are too large, or that the real one lacks, and can choose the wrong order."], "caution": "Some of these results are doubtful; see the notes after them.", "values": {"log_moment_slope_with_log_volume": null, "hydrostatic_bulk_modulus_GPa": null}, "structure": {"cell": {"a": 3.038, "b": 4.372, "c": 8.729}, "sites": [["Ti", "1a", 0, 0, 0], ["Ti", "1c", 0, 0, 0.5], ["Ti", "2r", 0, 0.5, 0.2523], ["Mn", "1f", 0.5, 0.5, 0], ["Mn", "2s", 0.5, 0, 0.243], ["Cu", "1h", 0.5, 0.5, 0.5]], "relaxed_in": "r²SCAN", "starting_structure": "a calculated one from the Alexandria database"}, "ground_state": {"method": "r²SCAN", "program": "dft", "energy_above_hull_meV_per_atom": 27, "magnetic_order": "ferrimagnetic"}, "notes_on_the_results": {"notes": ["Under pressure the cell's shape doesn't follow smoothly, so the numbers that follow may be far off, and don't count as results. With 2% less and more volume (steps of 0.02 in ln V), and the shape and atoms relaxed, in the same magnetic order, the pressure changes by +1.49 and −1.38 GPa, which is a bulk modulus of 71.8 GPa. Each 1% of volume changes a by 0.29%, b by 0.35% and c by 0.36%. The integral of the spin density's size, which is 1.68 μB per atom, changes by −5.39% when squeezed and by +4.74% when stretched, so d ln m/d ln V is 2.53. The net moment changes by −0.224 and +0.245 μB per formula unit.", "The remaining notes are on the crystal's structure and ground state.", "Another structure of this formula, one built by analogy with a form of Ti₄Re₃Cu, in space group P4/mmm, lies 18 meV per atom below the crystal."]}, "run_times": {"this_property": ["r²SCAN relaxation in a fixed cell, 8 runs (8 atoms, 704 k-points, spin-polarised): from 23 s to 52 s (both of those: 3 steps) on 16 vCPUs (Intel Xeon), summing to 5.0 min."]}}